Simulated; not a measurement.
{"defect": "a dangling bond on As, backed by three Ga", "passivant": "H", "place": "1.1 Å into the GaAs from interface 2, the lower (110) face of GaAs under HfO₂", "stack": "HfO₂ on GaAs(110)", "series": ["one dangling bond's passivants (at H110, a dangling bond on As, backed by three Ga) in a stack of HfO₂ on GaAs(110), by the passivant", "H on the dangling bonds in a stack of HfO₂ on GaAs(110)"], "model": "The clean cell has 217 atoms and is 11.3 × 12.0 Å in the plane. It repeats 16 Å of GaAs and 11 Å of amorphous HfO₂, with no vacuum. The cell is a periodic stack of 16 Å of GaAs(110), at its own r²SCAN lattice in the plane, and 11 Å of amorphous HfO₂, of about 9.7 g/cm³. The channel's two faces have 10 As–Hf, 10 Ga–O, 2 Ga–H and 2 As–H bonds. The film has just enough oxygen to close every shell. The learned potentials NEP89 and PET-MAD melted the film and cooled it over about 160 ps, with restraints that kept the faces' chosen bonds, the layers and a small dipole, and kept it from crystallising. It was chosen from several such quenches for a clean gap and a weak field in the channel, in r²SCAN. r²SCAN made and undid 12 defects in it, to let it settle, and relaxed its atoms and its period. A real interface has many local structures, and this is only one model. Its faces' As was allowed to bond to the film's metal but not to O, which sets a large dipole. One As atom there is threefold. In HSE06 the film's bands, and probably its defects' levels with them, lie 1.1 eV lower against the channel than on a cation-terminated (001) face, and the barrier for electrons is 1.0 eV in place of 2.1.", "method": "Plane-wave PAW DFT in our DFT code, with waves that fade out about a cutoff of 510 eV and end at 561, the one k-point (¼, ¼, ¼) and 0.01 eV of Gaussian smearing. The meta-GGA r²SCAN and the screened hybrid HSE06 each relaxed all the atoms, at a fixed lattice. The learned potential PET-MAD, which knows no charge, relaxed 10 starts of the bare defect and 12 with the passivant, and proposed their forms. Rough neutral single points, and then the relaxed states' orbitals, suggested which charges could be stable with the Fermi level between about -1.6 and 2.4 eV on HSE06's scale below. No charge past ±4 was tried, nor past ±2 in a cell that differs from the clean one only by an O atom or an added H. r²SCAN relaxed the likeliest forms, and any that were built by rule, with the charge +1, 0 or −1 when bare and 0, −1 or −2 with the passivant. In each charge that the passivated one held, it also relaxed any new form among the lowest two that another learned potential found from those forms and 32 or more distortions. HSE06 relaxed the lowest of them, and further starts. Each charge's lowest state was then solved again with a free spin and a search for lower electronic states. A charge counts only if it stays at the defect, and its periodic images are removed by this study's own solution of Komsa and Pasquarello's model for layered dielectrics. The single points are only of the charges that HSE06 holds. So small a cell can't show a shallow level. A layer's band edges are calculated apart, in the same functional on a k-mesh, and lined up by the potential at its inner atoms. They are the bulk material's, and lack a thin layer's confinement, though a monolayer's are those of the lone sheet. A crystal's have r²SCAN's shift from spin–orbit coupling, which nothing else has, and a glass's lie in the tails of its bands. No energy has vibrations or temperature.", "known_errors": "Against 10 measured activation energies of H₂'s reaction with dangling bonds and of the H's loss, with zero-point terms, HSE06 was 0.35 eV off on average (16% of their size). That missed our marks, but beat predicting no change between like cases. The others' mean misses were: HISS 0.36 eV (17%), r²SCAN 0.39 eV (18%). At the Si and Ge of a channel, its barriers counted from H₂ in the gas were on average 0.33 eV too low (21%), and its energies to free an H atom 0.48 eV too high (18%). Some of the measured barriers count from H₂ dissolved in the oxide, which could move that first error by 0.1 eV (6%) either way. Those are all in Si, SiGe, SiC or SiO₂, and no other material's, passivant's or step's energy was checked. r²SCAN's anharmonic X–H stretches were on average 2.6% from 12 measured ones, some of them on free surfaces. That failed our check, as it did no better between like cases than predicting no change. Against 10 measured levels of dangling bonds at Si and SiC under SiO₂, HSE06 was 0.58 eV off on average (28% of the gap). That failed our check, as it did no better between like cases than predicting no change. On Si its +1/0 levels were on average 0.31 eV too low (28%), and its 0/−1 levels 0.13 eV too high (12%). On SiC those of a C adatom over a second-layer C, which may not be the measured centre, were 2.01 eV too high (62%). Against 46 measured levels of main-group defects in bulk crystals, placed in the middle of such stacks' channels, HSE06 gave a value for 43, and was 0.13 eV off on average (7% of the gap). That missed our marks, but beat predicting no change between like cases. Against 24 measured levels of transition metals placed likewise, HSE06 was 0.18 eV off on average (13% of the gap). That passed our check. Against 9 measured levels in insulators, which are less surely assigned, HSE06 gave a value for 7, and was 0.54 eV off on average (8% of the insulator's calculated gap), mostly too low. That missed our marks, but beat predicting no change between like cases. Against 36 measured valence offsets at insulators, HSE06 was 0.73 eV off on average (36% of their size), mostly too low. That missed our marks, but beat predicting no change between like cases. HSE06's isotropic hyperfine couplings were a median of 22% from 9 measured ones. That missed our marks, but beat predicting no change between like cases. This stack's HSE06 barrier for holes from GaAs into amorphous HfO₂, as a mean over its interfaces, is 0.92 eV (38%) over the median of 3 laboratories' measurements, which span 0.8 eV. This stack's HSE06 barrier for electrons from the valence edge of GaAs into amorphous HfO₂, as a mean over its interfaces, is 1.04 eV (32%) under one laboratory's measurement. A 4×4 k-mesh moved r²SCAN's formation energies of seven defects by up to 0.03 eV (about 1%) in a stack on Si that is 12 Å wide, and a Si vacancy's by 0.18 eV (about 5%) in one of 11 Å. The search for forms had one round unless the method says two, and it can miss a lower one, above all in a glass. After one round, a harder search put some charge over 0.1 eV lower in r²SCAN in 18 of 70 random defects, by 0.55 eV on average (19% of those formation energies) and up to 1.3. After two, a third round did so in 8 of 50 others, by 0.47 eV on average (23% of those formation energies) and up to 1.0. A state with fewer than two unpaired electrons had our DFT code's light search for lower electronic states, and its standard one lowered none of 180 such states. In 139 defects, VASP's r²SCAN levels on the same structures differed by 0.02 eV on average (0.8% of the first layer's HSE06 gap). In 73 cases drawn at random, a wider search from another seed found a passivated form over 0.1 eV lower in r²SCAN for 21, by up to 3.44 eV (74% of its binding energy). In 69 cases, VASP's r²SCAN binding energy on the same structures differed by 0.03 eV on average (0.5%).", "notes": ["The passivated site is the clean stack's own, which was built round this H.", "In each charge the search preferred forms in which the passivant stays as a cap on that atom. One with other bonds can be lower.", "In HSE06's charge −1 the passivant has left the defect's own atoms, and bonds to Hf140 and Hf198.", "The lone interstitial: In HSE06's charge +1 it brings the new bonds Ga46–H218 and As57–H218. In HSE06's charge −1 it brings the new bond Ga67–H218.", "Where a charge has rebonded, that goes into its binding and reaction energies too.", "At a level outside the gap of GaAs, one of the two charges would in time give its carrier to those bands. It stays at the defect here, since this thin cell's gap is wider or its own atoms hold it.", "With the passivant: In HSE06's charge −1 every held start rebonded, so that the defect left the site at which it was made, or spread into the glass. A level to a charge that stayed includes that rearrangement, which needn't be undone when the carrier returns.", "With the passivant: In r²SCAN charge −2 lies 0.94 eV lower, by its relaxation alone, once the defect has moved to a site nearby, which isn't counted here.", "With the passivant: In HSE06 these atoms have left their sites in the clean stack, by up to 1.6 Å: in charge −2, As12. The energies and levels of such a charge include that rearrangement.", "With the passivant: In HSE06's charge −1 one of the stack's own H atoms has left its bond (As12–H110), which makes another defect. Its energy and levels include that reaction.", "With the passivant: In charge −1 it lies 0.6 Å into the amorphous HfO₂ from interface 2, the lower (110) face of GaAs under HfO₂.", "With the passivant: In charge −2 it lies 0.8 Å into the amorphous HfO₂ from interface 2, the lower (110) face of GaAs under HfO₂."], "conventions": "Edges, levels and orbitals count from each functional's own valence edge of GaAs, where that layer comes nearest to the bare defect, though a lone interstitial inside that layer counts from the edge at its own place. A built-in field makes that edge vary with depth, which moves any energy that changes the charge. A binding energy is what it takes to remove the passivant, and a reaction energy is negative where passivation gives energy off. An energy at an edge or at mid-gap has the Fermi level there in GaAs, and each defect in its lowest held charge. Atoms keep their numbers in the clean stack, added ones follow those, and z runs across the layers. Each near atom is at its periodic image nearest the defect, so a bond may cross the cell's edge. An IAO charge is an atom's charge in our DFT code's intrinsic atomic orbitals.", "band_edges_eV": {"HSE06": {"GaAs": {"valence": 0.0, "conduction": 1.25}, "amorphous HfO₂": {"valence": -3.11, "conduction": 2.44}}, "HISS": {"GaAs": {"valence": 0.0, "conduction": 1.62}, "amorphous HfO₂": {"valence": -3.54, "conduction": 2.82}}, "TASK": {"GaAs": {"valence": 0.0, "conduction": 1.56}, "amorphous HfO₂": {"valence": -2.75, "conduction": 2.57}}, "r²SCAN": {"GaAs": {"valence": 0.0, "conduction": 0.85}, "amorphous HfO₂": {"valence": -2.57, "conduction": 1.87}}, "G₀W₀ from HSE06, in the bulk crystal, on HSE06's scale, with no like correction to the defect's levels": {"known_error": "G₀W₀'s edges aren't shown to be better than the hybrids'. It has no vertex terms or vibrations, its gap of Si is 1.41 eV, or 26% over the 1.12 measured at room temperature, and a start from r²SCAN made seven crystals' gaps 6 to 15% narrower.", "GaAs": {"valence": -0.58, "conduction": 0.91}}}, "binding_energy_eV": {"against a free H atom": {"with both in charge 0": {"HSE06": 3.0, "HISS": 3.08, "r²SCAN": 3.0}, "with both in charge −1": {"HSE06": 1.54, "HISS": 1.63, "r²SCAN": 1.69}, "at the valence edge": {"HSE06": 3.0, "HISS": 3.08, "r²SCAN": 2.92}, "at mid-gap": {"HSE06": 2.5, "HISS": 2.59, "r²SCAN": 2.5}, "at the conduction edge": {"HSE06": 1.87, "HISS": 1.78, "r²SCAN": 2.07}}, "against interstitial H, as found at one place 6.4 Å into the GaAs": {"at the valence edge, where HSE06 gives that the charge +1": {"HSE06": 1.56, "r²SCAN": 1.59}, "at mid-gap, where HSE06 gives that the charge +1": {"HSE06": 1.68, "r²SCAN": 1.59}, "at the conduction edge, where HSE06 gives that the charge −1": {"HSE06": 0.68, "r²SCAN": 0.96}}}, "reaction_energy_at_mid-gap_eV": {"exchanging atoms with H₂ molecules": {"HSE06": -0.23, "HISS": -0.33, "r²SCAN": -0.16}}, "effect on the gap of GaAs": {"bare, it has a deep level in the gap; with the passivant, it is neutral across the gap": ["HSE06", "HISS"], "bare, it has a deep level in the gap; with the passivant, it has a deep level in the gap": ["TASK"], "bare, it has the charge −1 across the gap, as a fixed charge or an ionised acceptor; with the passivant, it is neutral across the gap": ["r²SCAN"]}, "lowest_held_charges_as_the_Fermi_level_rises_through_that_gap": {"bare": {"HSE06": ["0", "−1"], "HISS": ["0", "−1"], "TASK": ["0", "−1"], "r²SCAN": ["−1"]}, "passivated": {"HSE06": ["0"], "HISS": ["0"], "TASK": ["0", "−2"], "r²SCAN": ["0"]}}, "charge_transition_levels_eV": {"bare": {"+1/0": {"HSE06": -0.59, "HISS": -0.61, "TASK": -0.85, "r²SCAN": -0.87}, "0/−1": {"HSE06": 0.12, "HISS": 0.33, "TASK": 0.04, "r²SCAN": -0.07}}, "passivated": {"0/−1, which are never the lowest together in HSE06": {"HSE06": 1.58, "HISS": 1.77, "TASK": 1.52, "r²SCAN": 1.23}, "0/−2": {"HSE06": 1.46, "HISS": 1.74, "TASK": 1.48, "r²SCAN": 1.14}, "−1/−2, which are never the lowest together in HSE06": {"HSE06": 1.34, "HISS": 1.71, "TASK": 1.45, "r²SCAN": 1.06}}}, "agreement_of_the_functionals": {"spread_of_the_binding_energy_at_mid-gap": "0.09 eV, or 4% of HSE06's binding energy", "all_give_the_reaction_with_the_elements_one_sign": true}, "bare_at_mid-gap_in_HSE06": [{"charge": "−1", "net_spin_moment_mu_B": 0, "atoms": [{"atom": "As12", "bonds_angstrom": {"Ga11": 2.421, "Ga10": 2.425, "Ga21": 2.456}, "bond_angles_degrees": [96.4, 103.7, 107.7], "iao_charge": -0.27, "iao_charge_in_the_clean_stack": -0.05}], "largest_move_of_a_host_atom_angstrom": {"within 5 Å": 0.5, "beyond": 0.08}, "localised_orbitals": [{"eV": -0.4, "spin": "both", "filling": 1.0, "share_on_the_near_atoms": 0.51, "largest_shares": {"As12": 0.2, "As9": 0.1, "Ga10": 0.05, "As22": 0.03}}], "included_correction_for_periodic_images_eV": 0.06}], "passivated_in_HSE06": [{"charge": "0", "net_spin_moment_mu_B": 0, "atoms": [{"atom": "As12", "bonds_angstrom": {"H110": 1.496, "Ga11": 2.452, "Ga10": 2.471, "Ga21": 2.473}, "bond_angles_degrees": [101.5, 104.7, 107.2, 107.4, 116.3, 117.9], "iao_charge": -0.05, "iao_charge_in_the_clean_stack": -0.05}, {"atom": "H110", "bonds_angstrom": {"As12": 1.496}, "iao_charge": 0.04, "iao_charge_in_the_clean_stack": 0.04}], "distances_across_the_defect_angstrom": {"As12–H110": 1.5}, "largest_move_of_a_host_atom_angstrom": {"within 5 Å": 0.01, "beyond": 0.0}, "included_correction_for_periodic_images_eV": 0.0, "near_atoms_angstrom": {"H110": [-0.45, -0.02, -0.6], "As12": [0.45, 0.02, 0.6], "O161": [-1.18, -1.26, -2.0], "Ga21": [-1.19, -0.05, 2.45], "Ga11": [1.62, -2.13, 0.57], "Ga10": [1.81, 2.08, 0.42], "O108": [3.14, 1.55, -0.96], "O109": [2.86, -2.1, -0.99], "Hf198": [-1.07, -0.23, -3.65], "As9": [0.17, 3.84, -0.06], "O138": [-1.33, 1.72, -3.25], "O105": [-3.46, 1.43, -1.25], "As16": [-2.58, 1.95, 2.32], "Hf170": [-1.06, -3.2, -2.36], "O126": [0.87, -0.61, -4.22], "As22": [3.07, 1.96, 2.5], "As32": [0.22, -0.1, 4.44], "O106": [-3.77, -2.11, -1.14], "As23": [3.07, -2.16, 2.51]}}, {"charge": "−1", "net_spin_moment_mu_B": 1, "atoms": [{"atom": "As12", "bonds_angstrom": {"Ga11": 2.439, "Ga21": 2.463, "Ga10": 2.477}, "bond_angles_degrees": [107.0, 114.3, 117.7], "iao_charge": -0.02, "iao_charge_in_the_clean_stack": -0.05}, {"atom": "H110", "bonds_angstrom": {"Hf198": 1.97, "Hf140": 2.237}, "bond_angles_degrees": [102.8], "iao_charge": -0.3, "iao_charge_in_the_clean_stack": 0.04}], "distances_across_the_defect_angstrom": {"As12–H110": 3.61}, "new_bonds_angstrom": {"H110–Hf140": 2.24, "H110–Hf198": 1.97}, "broken_bonds_angstrom": {"As12–H110": 3.61}, "largest_move_of_a_host_atom_angstrom": {"within 5 Å": 2.88, "beyond": 0.11}, "hirshfeld_spins": {"As12": 0.63}, "hyperfine_couplings_MHz": [{"atom": "As12", "isotope": "As-75", "isotropic": 190.1, "principal_values": [-34.1, -31.6, 636.1]}, {"atom": "As22", "isotope": "As-75", "isotropic": 43.6, "principal_values": [20.9, 22.6, 87.2]}, {"atom": "Ga10", "isotope": "Ga-69", "isotropic": -59.3, "principal_values": [-66.8, -64.7, -46.3]}, {"atom": "As32", "isotope": "As-75", "isotropic": 28.3, "principal_values": [12.0, 13.1, 59.8]}], "localised_orbitals": [{"eV": -2.56, "spin": "up", "filling": 1.0, "share_on_the_near_atoms": 0.41, "largest_shares": {"H110": 0.21, "O126": 0.05}}, {"eV": -2.55, "spin": "down", "filling": 1.0, "share_on_the_near_atoms": 0.42, "largest_shares": {"H110": 0.23, "O126": 0.06}}, {"eV": 0.78, "spin": "down", "filling": 0.0, "share_on_the_near_atoms": 0.69, "largest_shares": {"As12": 0.52}}], "included_correction_for_periodic_images_eV": 0.02}, {"charge": "−2", "net_spin_moment_mu_B": 0, "atoms": [{"atom": "As12", "bonds_angstrom": {"H110": 1.52, "Ga11": 2.485, "Ga10": 2.486, "Hf198": 3.094}, "bond_angles_degrees": [88.0, 94.5, 100.4, 106.2, 125.5, 131.3], "iao_charge": -0.15, "iao_charge_in_the_clean_stack": -0.05}, {"atom": "H110", "bonds_angstrom": {"As12": 1.52, "Hf152": 2.174}, "bond_angles_degrees": [134.9], "iao_charge": -0.05, "iao_charge_in_the_clean_stack": 0.04}, {"atom": "Ga11", "bonds_angstrom": {"As12": 2.485, "As7": 2.49, "Ga21": 2.54, "As23": 2.558}, "bond_angles_degrees": [97.0, 104.2, 109.1, 110.5, 113.3, 122.3], "iao_charge": -0.01, "iao_charge_in_the_clean_stack": 0.26}, {"atom": "O109", "bonds_angstrom": {"Hf187": 1.95, "Hf152": 1.99}, "bond_angles_degrees": [134.9], "iao_charge": -0.74, "iao_charge_in_the_clean_stack": -0.77}, {"atom": "Ga21", "bonds_angstrom": {"As32": 2.467, "As17": 2.469, "As16": 2.538, "Ga11": 2.54}, "bond_angles_degrees": [100.3, 101.2, 101.3, 104.3, 107.7, 139.5], "iao_charge": -0.04, "iao_charge_in_the_clean_stack": 0.09}], "distances_across_the_defect_angstrom": {"As12–H110": 1.52}, "new_bonds_angstrom": {"Ga11–Ga21": 2.54, "As12–Hf198": 3.09, "H110–Hf152": 2.17, "O155–Hf200": 2.35, "O161–Hf177": 2.25}, "broken_bonds_angstrom": {"Ga11–O109": 3.37, "As12–Ga21": 3.76}, "largest_move_of_a_host_atom_angstrom": {"within 5 Å": 2.72, "beyond": 0.27}, "included_correction_for_periodic_images_eV": 0.17}], "hydrogen's_vibrations_in_r²SCAN": {"charge": "0", "stretches_with_only_that_bond's_atoms_moving_per_cm": [{"bond": "As12–H110", "length_angstrom": 1.497, "with_H": {"harmonic": 2260, "anharmonic_fundamental": 2177}, "with_D": {"harmonic": 1609, "anharmonic_fundamental": 1567}}], "harmonic_modes_of_its_H_with_all_other_atoms_held_per_cm": [526, 567, 2247], "their_zero_point_energy_eV": {"H": 0.207, "D": 0.146}}, "higher_forms_with_the_passivant": {"charge 0": {"r²SCAN": [{"eV_higher": 0.49, "net_spin_moment_mu_B": 0}]}}, "run_times": ["r²SCAN relaxation in our DFT code, 28 runs (216 to 218 atoms): 142 to 659 s each on 16 vCPUs (AMD EPYC, Intel Xeon).", "search of the defect's forms with the learned potential PET-MAD, 4 runs (216 to 218 atoms): 188 to 339 s each on 16 vCPUs (AMD EPYC, Intel Xeon).", "r²SCAN single point with a search for lower states in our DFT code, 10 runs (216 to 218 atoms): 195 to 704 s each on 32 vCPUs (AMD EPYC, Intel Xeon).", "r²SCAN rough single points on the proposed forms in our DFT code, 8 runs (216 to 218 atoms): 126 to 370 s each on 16 vCPUs (AMD EPYC, Intel Xeon).", "r²SCAN relaxation in our DFT code, 18 runs (216 to 218 atoms): 238 to 2,765 s each on 32 vCPUs (AMD EPYC, AMD EPYC 9755, Intel Xeon).", "HSE06 relaxation in our DFT code, 4 runs (216 to 217 atoms): 416 to 2,425 s each on 32 vCPUs (AMD EPYC, Intel Xeon).", "HSE06 single point with a search for lower states in our DFT code, 7 runs (216 to 217 atoms): 65 to 81 s each on one H100.", "HISS single point with a search for lower states in our DFT code, 3 runs (216 atoms): 90 to 93 s each on one H100.", "HISS single point with a search for lower states in our DFT code (217 atoms): 97 s on one H200.", "TASK single point with a search for lower states in our DFT code, 3 runs (216 atoms): 19 to 20 s each on one H100.", "TASK single point with a search for lower states in our DFT code (217 atoms): 24 s on one H200.", "relaxations with a learned potential, and not DFT, 9 runs (217 to 218 atoms): 5 to 15 s each on one shared H100.", "HSE06 relaxation in our DFT code, 5 runs (217 to 218 atoms): 20 to 57 s each on one H100.", "HISS single point with a search for lower states in our DFT code, 3 runs (217 atoms): 1,842 to 2,416 s each on 60 vCPUs (AMD EPYC, Intel Xeon).", "TASK single point with a search for lower states in our DFT code, 3 runs (217 atoms): 233 to 353 s each on 32 vCPUs (AMD EPYC).", "r²SCAN displacements of hydrogen in our DFT code (217 atoms): 2,617 s on 16 vCPUs (Intel Xeon).", "HSE06 relaxation in our DFT code, 4 runs (218 atoms): 21 to 42 s each on one H200.", "HSE06 single point with a search for lower states in our DFT code, 3 runs (218 atoms): 65 to 70 s each on one H200."]}